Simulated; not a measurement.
{"what": "Modifying a surface, as before an etch: added Br, on bare W(110)", "coverage": "6 Br atoms in the cell, which is 7.1 per nm², or 1/2 for each (1×1) cell of the unreconstructed face", "series": "The coverage changes, through 1, 3, 4, 6, 9 and 12 in the cell.", "method": "Plane-wave PAW DFT in our DFT code, with a smooth cutoff centred on 570 eV, a shifted 4×4 mesh, a dipole correction, and Gaussian smearing of 0.2 eV, extrapolated to zero. Slabs and gases were relaxed in r²SCAN+rVV10. RPBE and rev-vdW-DF2 are single points on the r²SCAN+rVV10 structures and lattice, and of those only rev-vdW-DF2 has dispersion. The cell keeps the untreated lattice, so a modified layer can be strained. Energies have no zero-point, thermal or spin–orbit terms, and none is a barrier. Each slab's energy had a search for lower electronic states, spin-polarised ones included. Each gas is the lowest of a few shapes, in each functional's own lowest spin, which needn't be the measured ground state.", "starting_surface": "W₆₀, over 84.8 Å². The slab was cut from the bulk crystal, with 5 atomic layers. The lowest 2 are held at the bulk's places.", "search": "Basin hopping with short anneals, on the learned potentials PET-MAD-XS and PET-MAD-S (1.6), which have no spin, tried 11,835 structures, with the added atoms on the surface, in its bonds and beneath it. The lowest structures with other added elements were also tried here, first on a learned potential. The surface's own atoms could move, but none was added or lost. A structure didn't count if a molecule had come off, if two like added atoms had bonded, if one lay among the held atoms, or if it stood over 6 Å above the starting top. DFT calculated 15 of them and relaxed 6, with PET-MAD-S choosing the optimiser's steps. DFT ranked them without spin, apart from the few that had a search for lower states. The lowest in this cell needn't be the real surface's form, nor one that it can reach.", "known_errors": "This kind's check against measurements passed for structures, and missed for energies and levels. In r²SCAN+rVV10, 25 bond lengths of adatoms on metals, Si and Ge were off by a mean 1.3% (0.03 Å), and the commonest site was right in all 30 layers, though for I on Ni(100) the lowest structure was a rebuilt one, and not the measured overlayer. It overbound H, O, Cl and I on metals by a mean 12% of the bond to the free atom (0.41 eV in 14 cases, against a mark of 8%), and by 28% in the four with a halogen. On those 14, rev-vdW-DF2 erred by 12% and RPBE by 5%. They take the lowest calculated coverage, which can be below the measured one. In r²SCAN+rVV10, eight changes of a work function, ionisation energy or electron affinity were off by a mean 38% (0.51 eV, against a mark of 25%), and 11 of 12 measured signs were right. The largest error was 87% (2.6 eV), for O on diamond, where the search found a rebuilt layer that the real surface needn't have. Against nine measured enthalpies of reactions among main-group gases, the bare electronic energies were off by a mean 2% (0.16 eV) in r²SCAN+rVV10, 8% in RPBE, 5% in rev-vdW-DF2 and 2% in HSE06. Against four of tungsten's fluorides, which also lack spin–orbit coupling, r²SCAN+rVV10 overbound by a mean 7% (0.9 eV). Removal energies haven't been checked against measurements, and aren't etch rates. They can jump by several eV between coverages, with how well the hole heals. Of about 1,600 whose remaining atoms another calculation also reached, a fifth were over 10% lower with the rest in its lowest known form. RPBE's removal energies can be far below the others'. In one test each on Si, TiN and HfO₂, relaxing the slabs in RPBE at its own volume raised them by 1, 5 and 19% (up to 0.65 eV), which closed under a fifth of that difference. A second search, twice as hard and from another seed, ended over 0.05 eV a cell above or below the first in 3 of 78 plain overlayers, and in 33 of 76 rebuilt layers. Those 33 differed by a median 3% of the mean reaction energy (0.04 eV), and four by over 10%. On the same structures and one k-point, VASP differed from our DFT code by a mean 0.7% in both 173 reaction energies (0.01 eV) and 100 removal energies (0.03 eV).", "lowest_structure_in_r²SCAN+rVV10": "The added atoms lie on the surface, and break none of its back bonds.", "reaction_energies_eV (negative is downhill)": [{"reaction": "1/2 Br₂(g) → Br(surface)", "mean_from_the_starting_surface": {"r²SCAN+rVV10": -2.69, "RPBE": -1.89, "rev-vdW-DF2": -2.45}, "methods_on_its_sign": "they agree", "mean_from_4_to_6_in_the_cell": {"r²SCAN+rVV10": -2.3, "RPBE": -1.44, "rev-vdW-DF2": -2.08}}, {"reaction": "Br(g) → Br(surface)", "mean_from_the_starting_surface": {"r²SCAN+rVV10": -3.85, "RPBE": -3.01, "rev-vdW-DF2": -3.69}, "methods_on_its_sign": "they agree"}, {"reaction": "HBr(g) → Br(surface) + 1/2 H₂(g)", "mean_from_the_starting_surface": {"r²SCAN+rVV10": -2.16, "RPBE": -1.42, "rev-vdW-DF2": -2.01}, "methods_on_its_sign": "they agree"}], "taking_off_an_atom": {"about": "The energy to take one atom of the surface into the gas, alone or with ligands from within 5 Å. PET-MAD-S ranked up to 12 unlike atoms that have enough within that reach, mostly with only their own and the nearest others, and DFT relaxed what the easiest of those left behind. That had no further search, so each value is an upper bound on its reaction's energy in this cell. A lone atom was taken from a modified site. Bonds and moves are net changes, since a like atom can drop into the hole. Only these products were tried.", "from_this_surface": [{"leaves_as": "W(g)", "its_unpaired_electrons_in_r²SCAN+rVV10": 6, "energy_eV": {"r²SCAN+rVV10": 9.3, "RPBE": 8.43, "rev-vdW-DF2": 9.66}, "methods_on_the_sign": "they agree", "bonds_cut": {"W–W": 6, "W–Br": 2}, "net_bonds_gained_by_the_rest": {"W–Br": 1}, "atoms_tried": 4, "largest_move_of_the_rest_Å": 1.18}, {"leaves_as": "WBr₄(g)", "its_unpaired_electrons_in_r²SCAN+rVV10": 2, "energy_eV": {"r²SCAN+rVV10": 9.91, "RPBE": 6.68, "rev-vdW-DF2": 9.39}, "methods_on_the_sign": "they agree", "bonds_cut": {"W–W": 6, "W–Br": 10}, "its_ligands": "It had 2 of its 4 ligands, and took 2 from other atoms.", "atoms_tried": 4, "largest_move_of_the_rest_Å": 0.27}, {"leaves_as": "WBr₅(g)", "its_unpaired_electrons_in_r²SCAN+rVV10": 1, "energy_eV": {"r²SCAN+rVV10": 11.72, "RPBE": 7.91, "rev-vdW-DF2": 10.79}, "methods_on_the_sign": "they agree", "bonds_cut": {"W–W": 6, "W–Br": 14}, "its_ligands": "It had 1 of its 5 ligands, and took 4 from other atoms.", "atoms_tried": 1, "largest_move_of_the_rest_Å": 0.3, "with_the_rest_in_its_lowest_known_form": {"about": "Another calculation reached a lower structure of the remaining atoms, by taking W off the surface with added Br (1 in the cell). Getting there from this one may take several hops, which weren't calculated.", "energy_eV": {"r²SCAN+rVV10": 11.13, "RPBE": 7.43, "rev-vdW-DF2": 10.32}}}], "from_the_starting_surface": [{"leaves_as": "W(g)", "its_unpaired_electrons_in_r²SCAN+rVV10": 6, "energy_eV": {"r²SCAN+rVV10": 10.45, "RPBE": 9.5, "rev-vdW-DF2": 10.59}, "methods_on_the_sign": "they agree", "bonds_cut": {"W–W": 6}, "atoms_tried": 1, "largest_move_of_the_rest_Å": 0.06}]}, "the_modified_layer": {"about": "All in r²SCAN+rVV10, as means over each group. For the surface's own atoms, two numbers are the values before and after the modification. Bonds are judged by distance. A back bond joins two of the starting surface's atoms, other than H and terminal groups, and counts as broken once it's 25% longer or another atom has gone into it. ICOHP (more negative for a stronger covalent bond, and not a bond energy) and the bond order ICOBI come from our DFT code's own, still provisional projection, and compare only between bonds of the same elements. Bader's charges are left out where their basins are in doubt. Löwdin's depend on the projection, and show only trends.", "added_atoms": [{"atoms": "6 Br, bonded to 3 W", "height_over_those_Å": 2.14, "Bader_charge_e": -0.52, "Löwdin_charge_e": -0.16, "Br–W": {"length_Å": 2.734, "range_Å": [2.58, 2.88], "ICOHP_eV": -1.89, "ICOBI": 0.3}}], "lowest_and_highest_added_atom_over_the_starting_top_Å": [2.17, 2.2], "mean_distance_to_the_nearest_like_added_atom_Å": {"Br": 3.48}, "the_surface's_atoms": [{"atoms": "6 W, bonded to 1 Br of the added atoms", "rise_Å": -0.04, "Bader_charge_e": [-0.07, 0.18], "change_of_Löwdin_charge_e": 0.05, "back_bonds_an_atom": {"before": 6.0, "kept": 6.0}, "kept_back_bonds": {"to": "W", "length_Å": [2.717, 2.709], "ICOHP_eV": [-2.6, -2.55], "ICOBI": [0.621, 0.587]}}, {"atoms": "6 W, bonded to 2 Br of the added atoms", "rise_Å": 0.08, "Bader_charge_e": [-0.07, 0.22], "change_of_Löwdin_charge_e": 0.1, "back_bonds_an_atom": {"before": 6.0, "kept": 6.0}, "kept_back_bonds": {"to": "W", "length_Å": [2.717, 2.741], "ICOHP_eV": [-2.6, -2.41], "ICOBI": [0.621, 0.562]}}], "broken_back_bonds_in_the_cell": 0}, "levels_eV": {"work_function_before_and_after": {"r²SCAN+rVV10": [4.93, 4.25], "RPBE": [4.64, 4.01], "rev-vdW-DF2": [5.0, 4.33]}, "its_change": {"r²SCAN+rVV10": -0.68, "RPBE": -0.64, "rev-vdW-DF2": -0.67}}, "other_structures": {"others_that_r²SCAN+rVV10_relaxed_to_within_0.01_to_0.2_eV_a_cell": 4, "some_with_other_sites_or_bonds (which needn't be the next lowest)": [{"r²SCAN+rVV10_energy_above_this_one_eV_a_cell": 0.03, "added_atoms": "4 Br bonded to 3 W; 2 Br bonded to 2 W. Broken bonds of the surface's own: 0."}, {"r²SCAN+rVV10_energy_above_this_one_eV_a_cell": 2.34, "added_atoms": "4 Br bonded to 2 W; 2 Br bonded to 3 W. Broken bonds of the surface's own: 6. New ones: 2."}]}, "structure": {"about": "Relaxed in r²SCAN+rVV10, in Cartesian Å, and without its 36 deepest atoms.", "cell": [[10.485, 0.0, 0.0], [-3.813, 8.088, 0.0], [0.0, 0.0, 28.0]], "added": ["Br 6.16 1.76 13.07", "Br 4.25 5.80 13.07", "Br 2.60 2.23 13.05", "Br 0.69 6.27 13.05", "Br 8.08 4.80 13.05", "Br 9.98 0.76 13.05"], "others": ["W 1.46 0.60 10.96", "W -0.44 4.64 10.96", "W 2.41 6.07 10.94", "W 4.31 2.03 10.94", "W 7.13 3.36 10.94", "W 5.22 7.40 10.94", "W -0.96 2.05 10.85", "W -2.86 6.09 10.85", "W -0.02 7.43 10.85", "W 1.89 3.39 10.85", "W 6.69 0.64 10.82", "W 4.78 4.68 10.82", "W -1.43 6.74 8.72", "W 0.48 2.69 8.72", "W -3.81 8.08 8.72", "W -1.90 4.04 8.72", "W 2.86 1.34 8.72", "W 0.95 5.39 8.72", "W 8.11 1.35 8.71", "W 6.20 5.39 8.71", "W 3.33 4.04 8.71", "W 1.43 8.08 8.71", "W 3.82 6.73 8.69", "W 5.73 2.68 8.69"]}, "run_times": ["r²SCAN+rVV10 relaxation of the starting surface in our DFT code, with other functionals' single points (60 atoms): 1,754 s on 16 vCPUs (AMD EPYC).", "r²SCAN+rVV10 relaxations of a gas in our DFT code, with other functionals' single points, 7 runs (1 to 6 atoms): 29 to 1,203 s each on 8 vCPUs (AMD EPYC).", "relaxations with the treatment undone, on the learned potential PET-MAD-S (1.6): 19 s on 32 vCPUs (AMD EPYC 9755).", "r²SCAN+rVV10 relaxations of the surfaces that products leave behind, in our DFT code, with other functionals' single points, 2 runs (59 to 65 atoms): 633 to 6,799 s each on 32 vCPUs (AMD EPYC, Intel Xeon).", "basin hopping on the learned potentials PET-MAD-XS and PET-MAD-S (1.6), 2 runs (66 atoms): 732 to 911 s each on 16 vCPUs (AMD EPYC).", "r²SCAN+rVV10 relaxations of a coverage's candidates in our DFT code, with other functionals' single points (66 atoms): 6,493 s on 32 vCPUs (AMD EPYC 9755).", "relaxations with a learned potential, and not DFT (66 atoms): 2 s on one shared H100."]}